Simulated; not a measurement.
{"material": "amorphous Hf₅₁La₄₉ oxide", "nominal_atomic_percent": {"Hf": 18.51, "La": 17.79, "O": 63.7}, "how_its_cells_were_made": "The learned potential PET-MAD-S 1.6 cooled 6 melts of about 101 atoms (starting temperature 4400 to 4500 K) at 97 to 99 K/ps, with its pressure corrected to DFT's, to 45% of their starting temperature, and then to 300 K in a few ps. VASP, in r²SCAN+rVV10 without spin, then relaxed each glass's atoms and volume at 0 K. Springs kept the hot anions from pairing. So fast a quench leaves more disorder than a real glass has, and the composition may really crystallise or unmix.", "cell": "Number 4 of 6. One cell's values scatter about the glass's.", "atoms_in_the_cell": {"Hf": 19, "La": 18, "O": 65}, "structure": {"method": "A learned potential's quench, last relaxed in r²SCAN+rVV10 by our DFT code.", "cubic_cell_side_angstrom": 11.413, "positions_angstrom": {"Hf": [[1.25, 2.48, 5.23], [3.9, 8.47, 5.2], [1.63, 7.97, 8.41], [1.46, 8.35, 2.73], [1.03, 2.45, 1.94], [3.09, 2.76, 9.29], [0.37, 4.14, 8.38], [4.35, 1.55, 0.51], [11.02, 1.23, 7.8], [8.74, 6.25, 8.58], [7.08, 10.86, 0.15], [6.08, 1.23, 8.45], [5.88, 5.14, 8.46], [3.19, 5.59, 6.62], [2.35, 5.21, 3.28], [6.53, 8.35, 3.21], [7.32, 1.81, 2.98], [4.43, 9.13, 1.01], [6.12, 4.65, 2.69]], "La": [[1.61, 10.36, 10.96], [3.52, 11.34, 3.46], [11.18, 6.81, 11.03], [9.63, 9.11, 1.97], [7.14, 7.08, 0.03], [10.1, 1.41, 11.15], [7.01, 3.35, 11.2], [4.88, 2.86, 5.49], [2.69, 11.36, 7.19], [10.53, 11.1, 4.72], [5.03, 8.66, 8.84], [9.97, 4.93, 2.69], [11.13, 7.05, 5.57], [6.8, 10.77, 5.69], [3.42, 5.7, 11.33], [7.4, 6.42, 5.71], [9.81, 9.54, 8.63], [8.69, 3.08, 5.99]], "O": [[9.38, 6.88, 1.36], [6.83, 1.64, 6.64], [0.24, 8.7, 9.74], [11.08, 8.99, 3.77], [3.42, 7.62, 7.17], [4.35, 10.29, 6.01], [5.07, 6.41, 9.83], [7.89, 4.78, 7.35], [8.78, 1.27, 4.27], [10.75, 3.21, 1.16], [10.51, 5.47, 9.09], [2.61, 9.84, 1.74], [2.09, 4.24, 1.51], [7.58, 5.28, 9.97], [4.31, 3.3, 10.85], [7.04, 6.37, 3.31], [0.58, 6.46, 3.4], [3.78, 4.46, 8.3], [6.23, 1.04, 10.54], [5.71, 2.53, 1.75], [4.26, 1.61, 7.86], [4.31, 4.5, 3.44], [2.58, 4.06, 5.49], [8.14, 9.34, 4.11], [3.02, 1.46, 5.2], [2.28, 9.34, 4.38], [7.36, 9.36, 1.58], [2.7, 6.88, 2.01], [5.27, 5.24, 6.43], [3.42, 8.56, 10.89], [5.06, 11.13, 1.15], [8.06, 0.87, 1.33], [9.26, 7.46, 7.02], [9.07, 7.68, 9.97], [2.92, 1.58, 1.85], [6.02, 9.26, 10.83], [0.37, 8.73, 7.05], [6.77, 7.04, 8.04], [10.31, 2.69, 8.99], [9.47, 5.28, 4.91], [6.39, 10.67, 8.08], [9.53, 0.13, 6.98], [11.35, 0.03, 9.29], [1.77, 6.56, 9.87], [3.04, 6.62, 4.81], [0.65, 1.26, 3.64], [8.0, 3.68, 2.08], [3.1, 0.96, 10.36], [11.08, 3.12, 6.48], [0.44, 0.74, 0.8], [4.75, 9.27, 3.32], [6.34, 3.19, 8.9], [1.52, 3.84, 9.95], [0.8, 3.75, 3.64], [2.67, 9.66, 8.71], [5.43, 7.53, 1.58], [5.95, 5.11, 0.79], [5.85, 0.82, 4.04], [0.65, 0.57, 6.15], [1.21, 5.82, 7.26], [1.57, 2.25, 7.89], [5.93, 8.19, 5.24], [8.85, 10.66, 10.67], [6.86, 3.48, 4.35], [0.32, 8.66, 1.08]]}}, "density": {"method": "The volume that VASP's r²SCAN+rVV10 gave after the learned potential's quench.", "known_error": "It was 4% from the measured density (root mean square) in 45 oxide glasses and dense films.", "g_per_cm3": 7.74}, "thermal_conductivity": {"method": "Calculated by the harmonic theory of Allen and Feldman, in r²SCAN+rVV10 without spin, by our plane-wave PAW DFT code. That relaxed the cell's atoms again at its volume, to 0.003 eV/Å, and found its force constants by perturbation theory, at 500 eV and Γ. They were interpolated to 4×4×4 wavevectors, with the long-ranged forces of the Born charges. A mode's diffusivity sums its couplings to the others by the heat flux, and we gave that sum's delta function a Gaussian's standard deviation of 0.93 meV, which is four spacings of the lower half of the modes. The modes have Bose–Einstein statistics, and the structure is frozen at every temperature. Anharmonicity, the long free paths of sound waves, any electrons' heat and a film's interfaces are left out.", "known_error": "It usually reads low, and it failed its check on films. For about 55 bulk oxide glasses at room temperature, it gave a median 0.8 of the measured value, and 0.65 to 1.1 for eight in ten. About a quarter of those were measured as diffusivities, which we multiplied by our own heat capacities. For 19 oxide and nitride films the median was 0.8 too, but that range was 0.5 to 1.6, and it predicted the changes between one laboratory's films no better than assuming none. In–Zn and In–Ga–Zn oxides read 0.45 to 0.75, and no oxide of Hf or Zr could be checked. Other temperatures are nearly unchecked, and the cold values can be much lower still, as Si₃N₄'s was at 100 K.", "at_300_k_w_per_m_k": 0.748, "along_x_y_and_z_at_300_k_w_per_m_k": [0.753, 0.724, 0.766], "by_temperature_w_per_m_k": {"100 K": 0.41, "150 K": 0.544, "200 K": 0.639, "250 K": 0.703, "300 K": 0.748, "400 K": 0.8, "500 K": 0.828, "600 K": 0.845}}, "dielectric_response": {"method": "Perturbation theory in r²SCAN+rVV10 by our DFT code, on a shifted 2×2×2 mesh, with the ions' part from the harmonic modes at Γ. One soft mode can dominate that part in a cell.", "known_error": "These weren't themselves checked against measurements. In 356 oxide cells both constants were a median 2% above those of a method in VASP, whose static constant erred by about 25% against measured oxides. That one was 1.6 to 1.8 times too high for five of nine films with much La or Zr, and only 0.4 to 0.6 of the four highest measured constants, those of Nb₂O₅, SrTa₂O₆, LaLuO₃ and a bismuth borate.", "electronic_dielectric_constant": 4.25, "static_dielectric_constant": 21.6, "mean_born_charges_e": {"Hf": 4.75, "La": 4.19, "O": -2.55}}, "run_times": ["r²SCAN+rVV10 relaxation, perturbation theory with a field and Allen–Feldman sums in our DFT code (102 atoms): 852 s on 16 vCPUs (AMD EPYC)."]}